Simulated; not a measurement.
{"formula": "AuAsTeO6", "space_group": "P-31c", "property": "Seebeck coefficient against doping and temperature", "of": {"carriers": "electrons"}, "method": {"name": "Boltzmann equation at a constant relaxation time, on r²SCAN's bands with spin–orbit coupling", "program": "The DFT code and BoltzTraP2 26.3.1", "known_error": "In our tests on six undoped semimetals at 300 K, it had the wrong sign in four, and missed the measured coefficients by 9 to 177 μV/K. In later tests with the DFT code on ScAs and WSi₂, whose bands overlap by over 1 eV, it had the right signs, and missed their small coefficients by up to 7 μV/K. Our only test on a doped crystal whose bands overlap by over 0.1 eV in r²SCAN was Cu₃SbSe₄, which is really a semiconductor, and there it missed measured coefficients by up to 340 μV/K. Our checks add no k-points between the lines that a note describes, so a value can occasionally be off by several times what they show, above all where many bands cross near an edge, as in a supercell. The valence and conduction bands come so close near the Fermi level that the interpolation may not follow them, which our checks wouldn't show. That can put the mean conductivities about 10% off, the first set's mean coefficients about 10% or 10 μV/K, whichever is more, and the other values perhaps further."}, "notes": ["Each mass is that of one parabolic band with as many electrons and the same conductivity or Seebeck coefficient. Those are of the electrons alone, and count the undoped crystal's own among them.", "The values without an axis are for grains of all orientations side by side.", "While one sign of carrier conducts, the coefficient depends on how the relaxation time changes with energy, and not on its length. The second set of values has scattering in proportion to the density of states, which in doped crystals missed measurements by more, nearly always falling short, and sometimes had the wrong sign. Among undoped semimetals it had the measured sign in CoSi, NbP, NbAs, TaAs and ScAs, but on r²SCAN's bands not in Fe₂VAl.", "Doping only moves the Fermi level in the static crystal's bands, which is crude at 10²¹ per cm³. Phonon drag and polarons are left out, and whether the crystal can be so doped or so heated isn't calculated."], "caution": "Some of these results are doubtful; see the notes after them.", "values": {"net_doping_per_cm3": [1e+18, 1e+19, 1e+20, 1e+21], "seebeck_coefficient_microvolt_per_K": {"300 K": [18, 17, 8, null], "600 K": [10, 10, 2, null], "900 K": [-3, -3, -9, null]}, "seebeck_coefficient_with_scattering_by_density_of_states_microvolt_per_K": {"300 K": [-115, -113, -95, null], "600 K": [-65, -64, -56, null], "900 K": [-52, -51, -46, null]}, "seebeck_coefficient_by_axis_microvolt_per_K": {"a": {"300 K": [6, 5, -3, null], "600 K": [-3, -3, -8, null], "900 K": [-15, -16, -19, null]}, "c": {"300 K": [null, null, null, null], "600 K": [39, 38, 27, null], "900 K": [25, 24, 16, null]}}, "conductivity_over_relaxation_time_1e18_per_ohm_m_s": {"300 K": [26, 26, 26, null], "600 K": [31, 31, 31, null], "900 K": [36, 36, 37, null]}, "conductivity_over_relaxation_time_by_axis_1e18_per_ohm_m_s": {"a": {"300 K": [26, 26, 27, null], "600 K": [32, 32, 33, null], "900 K": [38, 38, 38, null]}, "c": {"300 K": [25, 25, 24, null], "600 K": [29, 29, 29, null], "900 K": [34, 34, 33, null]}}, "undoped_seebeck_coefficient_microvolt_per_K": {"300 K": 18, "600 K": 10, "900 K": -3}, "undoped_seebeck_coefficient_with_scattering_by_density_of_states_microvolt_per_K": {"300 K": -115, "600 K": -65, "900 K": -52}, "undoped_seebeck_coefficient_by_axis_microvolt_per_K": {"a": {"300 K": 6, "600 K": -3, "900 K": -15}, "c": {"300 K": null, "600 K": 39, "900 K": 25}}, "undoped_conductivity_over_relaxation_time_1e18_per_ohm_m_s": {"300 K": 26, "600 K": 31, "900 K": 36}, "undoped_conductivity_over_relaxation_time_by_axis_1e18_per_ohm_m_s": {"a": {"300 K": 26, "600 K": 32, "900 K": 38}, "c": {"300 K": 25, "600 K": 29, "900 K": 34}}, "undoped_carriers_of_each_sign_per_cm3": {"300 K": 2.3e+20, "600 K": 3.2e+20, "900 K": 4.1e+20}, "fermi_level_above_the_conduction_band_bottom_eV": {"300 K": [0.12, 0.12, 0.13, null], "600 K": [0.18, 0.18, 0.19, null], "900 K": [0.24, 0.24, 0.26, null]}, "conductivity_mass_in_electron_masses": {"300 K": [0.33, 0.33, 0.34, null], "600 K": [0.36, 0.36, 0.36, null], "900 K": [0.38, 0.38, 0.39, null]}, "seebeck_mass_in_electron_masses": {"300 K": [0.7, 0.69, 0.63, null], "600 K": [0.46, 0.46, 0.43, null], "900 K": [0.4, 0.4, 0.39, null]}, "highest_power_factor_over_relaxation_time_1e10_W_per_m_K2_s": {"300 K": 0.81, "600 K": 2.8, "900 K": 5.2}, "doping_at_that_power_factor_per_cm3": {"300 K": 6e+20, "600 K": 7e+20, "900 K": 8e+20}, "seebeck_coefficient_at_that_power_factor_microvolt_per_K": {"300 K": -14, "600 K": -25, "900 K": -31}, "overlap_of_these_bands_eV": 0.11}, "structure": {"cell": {"a": 5.04, "c": 10.705}, "sites": [["Au", "2b", 0, 0, 0], ["As", "2c", "1/3", "2/3", 0.25], ["Te", "2d", "2/3", "1/3", 0.25], ["O", "12i", 0.0136, 0.3844, 0.1513]], "relaxed_in": "r²SCAN", "starting_structure": "a guess, made by putting other elements into a known structure and scaling its cell"}, "ground_state": {"method": "r²SCAN", "program": "dft", "energy_above_hull_meV_per_atom": 132, "magnetic_order": "none"}, "notes_on_the_results": {"notes": ["The undoped crystal's own electrons and holes change the coefficient by 10 μV/K or more up to 10²⁰ per cm³ at 300 K, up to 10²⁰ at 600 K and up to 10²⁰ at 900 K, and the second set's often at heavier doping and lower temperature too. Those values, of which some even have their sign reversed, hang on the overlap, and on giving electrons and holes the same relaxation time. r²SCAN can close a real gap.", "The bands have an overlap of 0.11 eV, against an overlap of 0.09 eV without spin–orbit coupling. A narrow gap or an overlap can change much with the method, and these results with it.", "Within 0.3 eV of their bottom, the conduction bands have minima at a point near k = (0, 0, 0.33) (2 valleys). Here k is in the reciprocal axes of the conventional cell. Valleys with a barrier of under 15 meV between them count as one. Where two bands cross, the interpolation can make the crossing look like a valley.", "The sums count the calculated bands' states within 1.2 eV of the band edges, with BoltzTraP2's limit on the Fermi function's argument (fd._FD_XMAX) set to 60. For the second set, our script finds the mean squared velocity at each energy in bins of 0.005 meV, on up to eight randomly shifted k-meshes.", "BoltzTraP2 interpolated the bands from 1,370 k-points that symmetry leaves distinct, and misses further points near the edges by about 1 meV. The crystal's lattice planes lie up to 10.7 Å apart, so each k-point near a band edge was put on a line of 16 across the zone, at right angles to those planes. As a check, the sums were repeated with lines of half as many, and with a Fourier series that is smoother from one line to the next, and on a coarser mesh of the interpolated bands, each time with other random shifts. That changes the given tables of Seebeck coefficients and conductivities by 5% or less, with a coefficient's size taken as at least 86 μV/K and at most 500. Any that it changes by over 5%, or doesn't give, is null, as is an axis's coefficient wherever its conductivity is. So is any mass or power factor that rests on one, or itself changes by over 10%, or whose best doping isn't settled.", "If the real crystal has a gap, even HSE06 may leave it too narrow or closed, since the structure was relaxed without one, which can move the bonds that set it.", "The undoped values hang on the overlap, and the coefficient above all on the assumption that electrons and holes have the same relaxation time. At 300 and 600 K the two sets disagree even in its sign, so the bands alone don't settle it.", "A Seebeck coefficient is also null where the Fermi level would lie over 0.5 eV beyond the overlap, which wasn't calculated.", "The highest power factor is sought among the dopings of 10¹⁷ to 10²¹ per cm³ that give the coefficient the carriers' own sign, and leave the Fermi level within 0.5 eV of the overlap. At 300, 600 and 900 K its coefficient is under 100 μV/K in size, so the carriers' own conduction of heat would leave a poor thermoelectric.", "The remaining notes are on the crystal's structure and ground state.", "The ground state's bands, in r²SCAN, touch or overlap only slightly, and that functional can close a real gap."]}, "run_times": {"this_property": ["r²SCAN+SOC single point with band energies, 4 runs (18 atoms, 256 k-points): from 10 s (bands at 35 k-points) to 1.7 min (bands at 212 k-points) on 16 vCPUs, summing to 4.7 min.", "r²SCAN+SOC single point with band energies, 4 runs (18 atoms, 256 k-points, bands at 223 k-points): 2.4 to 3.2 min each on 16 vCPUs (Intel Xeon), summing to 11 min.", "BoltzTraP2, band interpolation and Boltzmann transport, 4 runs (18 atoms, 8 bands): from 55 s to 97 s (both of those: 1,370 irreducible k-points) on 4 vCPUs (Intel Xeon), summing to 5.0 min.", "BoltzTraP2, band interpolation and search for valleys (18 atoms, 8 bands, 484 irreducible k-points): 19 s on 4 vCPUs (AMD EPYC).", "Together these used 4.5 vCPU-hours."]}}